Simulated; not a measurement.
{"formula": "Sc4Ni5Al", "space_group": "P4/mmm", "property": "electric field gradients and quadrupole couplings", "method": {"name": "r²SCAN", "program": "our DFT code", "known_error": "In our tests on 74 crystals, 83 quadrupole couplings of various elements lay typically 10% from the measured ones, and within 25% four times in five, though small ones can be far off."}, "notes": ["The gradients are for atoms at rest. Vzz is the tensor's principal value of largest size. A coupling is the size of eQVzz/h, for the isotope's tabulated quadrupole moment Q (Stone, IAEA, INDC(NDS)-0833, 2021). A site's number counts its element's sites in the structure's order."], "caution": "Some of these results are doubtful; see the notes after them.", "values": {"sites": {"Sc1": {"Vzz_1e21_V_per_m2": -0.85, "asymmetry": 0.0, "isotope": "45Sc", "quadrupole_coupling_size_MHz": 4.51, "highest_NQR_line_MHz": 0.966}, "Sc2": {"Vzz_1e21_V_per_m2": -0.44, "asymmetry": 0.0, "isotope": "45Sc", "quadrupole_coupling_size_MHz": 2.32, "highest_NQR_line_MHz": 0.498}, "Ni1": {"Vzz_1e21_V_per_m2": null}, "Ni2": {"Vzz_1e21_V_per_m2": null}, "Ni3": {"Vzz_1e21_V_per_m2": -1.31, "asymmetry": 0.0, "isotope": "61Ni", "quadrupole_coupling_size_MHz": 5.15, "highest_NQR_line_MHz": 2.58}, "Al": {"Vzz_1e21_V_per_m2": -0.74, "asymmetry": 0.0, "Vzz_axis": "along c", "isotope": "27Al", "quadrupole_coupling_size_MHz": 2.62, "highest_NQR_line_MHz": 0.787}}}, "structure": {"cell": {"a": 3.097, "c": 15.469}, "sites": [["Sc", "2g", 0, 0, 0.1036], ["Sc", "2g", 0, 0, 0.3095], ["Ni", "1c", 0.5, 0.5, 0], ["Ni", "2h", 0.5, 0.5, 0.2091], ["Ni", "2h", 0.5, 0.5, 0.4161], ["Al", "1b", 0, 0, 0.5]], "relaxed_in": "r²SCAN", "starting_structure": "a calculated one from the Alexandria database"}, "ground_state": {"method": "r²SCAN", "program": "our DFT code", "energy_above_hull_meV_per_atom": 59, "magnetic_order": "none"}, "notes_on_the_results": {"notes": ["In 10²¹ V/m², Vzz comes out as +0.11 (asymmetry 0.00) at Ni1 and +0.26 (asymmetry 0.00) at Ni2. That isn't given as a value, since it changes much with the k-points.", "By Löwdin's projections, Al's p orbital along the axis of Vzz holds 0.95 electrons, and the two across it 0.82 each on average. These counts move charge from anions to cations, so they compare only between sites with like neighbours, and to about 0.03 electron. In our tests an imbalance of under 0.2 electron followed the gradient poorly.", "The gradient at Ni3 is less sure than the known error says. In our repeats of gradients over 0.3 × 10²¹ V/m² that passed our other checks, our DFT code's and VASP's sizes differed by over a quarter at 17 of 48 sites of Ni and 12 of 44 of Ir, against 4% of all others.", "At Sc1, Sc2 and Ni3, a coarser mesh of k-points may change the gradient by up to a quarter, or by 0.04 × 10²¹ V/m² where it is small."]}, "run_times": {"this_property": ["Our DFT code, r²SCAN single point with electric field gradients, 2 runs (10 atoms): 16 s (1,350 k-points) and 24 s (2,704 k-points) on 16 vCPUs (AMD EPYC).", "Our DFT code, r²SCAN single point (10 atoms, 576 k-points): 27 s on 4 vCPUs (AMD EPYC).", "Together these used 12 vCPU-minutes."]}}